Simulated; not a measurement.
{"series": "XPS lines: Impurities in place of the oxide's cation at interface 1, in a stack of amorphous Al₂O₃ between TiN(001) electrodes with 5.2 more O per nm², by the element", "what_changes": "the element. The atom with the hole differs too, as each member says", "about": "These values are gathered from the members' own records, and the series may have further members that aren't given here. A pair of members is compared in the methods that have both. The methods disagree on it if two put it in opposite orders, each by more than any stated margin, and it's otherwise too close to tell if one is within that margin. Signs are counted likewise. A percentage is null where the mean size is within the margin. Agreement between methods doesn't show that they're right.", "quantities": [{"quantity": "the change that the defect makes in an atom's N 1s binding energy, in eV", "methods_and_checks": ["XPS binding energies by ΔSCF in VASP 6.6.1, with plane waves to 420 eV and PAW potentials, in the meta-GGA r²SCAN, the meta-GGA LAK and the GGA PBEsol, each self-consistent. A binding energy is the total energy with one core electron taken from one atom, less the ground state's, with the atoms held. The valence electrons relax about the hole. The hole is spherical and has no spin, and the other core electrons are frozen, so there are no multiplets, spin–orbit splittings, satellites or widths. The structures were relaxed beforehand in our DFT code's r²SCAN. The runs have the one k-point (¼, ¼, 0), 0.2 eV of Gaussian smearing and no spin. The electron goes to the Fermi level, so the cell stays neutral. The hole's periodic images are removed by this study's own model of a Gaussian charge between grounded plates, with the oxide's calculated optical permittivity. The metal's electrons screen the hole, partly on its own atom, whose gain is counted in the bands within about 1 eV of the Fermi level. Holes are made only in the metal and within about 5.5 Å of it, since in so small a cell a further one and its images can pull the oxide's conduction band down to the Fermi level. The defect has the lowest form that a search found near its site, from starts that were built by rule or proposed by learned potentials. It's named as it was built, and its bonds show what it became. Only a few of the added and near atoms have a hole. Most near ones were picked for a bond to an added atom or for the largest change of their potential in our DFT code, so they aren't typical. The Fermi level sets its charge. Its own images are removed by that model too, with the static permittivity and a charge that is fitted to the far atoms' levels. Each binding energy is calculated as a difference from the same line in a gas, and put on an absolute scale by the measured N 1s at 405.56 eV in NH₃ (as given in Huang, J. Chem. Theory Comput., 20, 7990, 2024). A shift uses no measured value. Against measurements, this study's HSE06 values (r²SCAN's at metals) were off on average by 0.32 eV (28.4%) in 55 shifts of atoms at interfaces or defects (with the right sign in 50 of the 51 of 0.3 eV or more), 0.33 eV (12.1%) in 16 shifts between layers (with the right sign in 16 of the 16 of 0.3 eV or more) and 0.42 eV (42% of a typical shift of 1 eV) in 38 lines counted from another element's or from a metal's Fermi level. Our marks are 25% with nine right signs in ten for each of the first two groups, and 0.5 eV for the third. By those, the first misses. Without GeO₂'s values, whose miss led us to change Ge's PAW file, the first group was 0.29 eV (26.6%) off, and the first misses. 49 more measured values have no calculated one. A measured peak's assignment to a bonding is itself often inferred, and some were measured on another shell, as Ga's and Ge's 3d. As a test of the frozen core, HSE06's shifts between gas molecules were set against all-electron ΔSCF in PySCF: N 1s was, on average over 5 shifts, 0.07 eV (2%) off. Each value is one atom's, in one small model, and atoms of one bonding differ by a few tenths of an eV in a glass. The core is frozen but for the hole."], "members": [{"member": "La in place of Al (built at Al175), 3.6 Å into the amorphous Al₂O₃ from the electrode's outer plane at interface 1: N113, 4.0 Å from the defect's centre, with bonds to five Ti", "note": "With the defect, La313 lies 2.0 Å from the site of Al175, on which it was put; 5 bonds beyond the defect's own atoms have formed or broken, so the changes include a rearrangement of the stack.", "r²SCAN": -0.12, "LAK": -0.12, "PBEsol": -0.13}, {"member": "Si in place of Al (built at Al175), 2.2 Å into the amorphous Al₂O₃ from the electrode's outer plane at interface 1: N113, 2.3 Å from the defect's centre, with bonds to five Ti", "r²SCAN": 0.05, "LAK": 0.06, "PBEsol": 0.06}, {"member": "Ti in place of Al (built at Al175), 2.2 Å into the amorphous Al₂O₃ from the electrode's outer plane at interface 1: N113, bonded to the added Ti, with bonds to six Ti", "r²SCAN": 0.26, "LAK": 0.27, "PBEsol": 0.25}, {"member": "Y in place of Al (built at Al175), 3.6 Å into the amorphous Al₂O₃ from the electrode's outer plane at interface 1: N113, 4.0 Å from the defect's centre, with bonds to five Ti", "note": "With the defect, Y313 lies 2.0 Å from the site of Al175, on which it was put; 6 bonds beyond the defect's own atoms have formed or broken, so the changes include a rearrangement of the stack.", "r²SCAN": -0.12, "LAK": -0.13, "PBEsol": -0.13}], "agreement": {"margin": 0.1, "all methods": {"on_each_member's_sign": {"agree": 3, "disagree": 0, "too_close_to_tell": 1}, "on_each_pair's_order": {"agree": 5, "disagree": 0, "too_close_to_tell": 1}}, "LAK against r²SCAN": {"on_each_member's_sign": {"agree": 3, "disagree": 0, "too_close_to_tell": 1}, "on_each_pair's_order": {"agree": 5, "disagree": 0, "too_close_to_tell": 1}, "mean_difference": 0.0025, "mean_absolute_difference_as_percent_of_the_mean_size": 5.5, "mean_absolute_difference_in_changes_between_members_as_percent_of_their_mean_size": 5.3}, "PBEsol against r²SCAN": {"on_each_member's_sign": {"agree": 3, "disagree": 0, "too_close_to_tell": 1}, "on_each_pair's_order": {"agree": 5, "disagree": 0, "too_close_to_tell": 1}, "mean_difference": -0.005, "mean_absolute_difference_as_percent_of_the_mean_size": 7.3, "mean_absolute_difference_in_changes_between_members_as_percent_of_their_mean_size": 4.6}}}, {"quantity": "the change that the defect makes in an atom's O 1s binding energy, in eV", "methods_and_checks": ["XPS binding energies by ΔSCF in VASP 6.6.1, with plane waves to 420 eV and PAW potentials, in the meta-GGA r²SCAN, the meta-GGA LAK and the GGA PBEsol, each self-consistent. A binding energy is the total energy with one core electron taken from one atom, less the ground state's, with the atoms held. The valence electrons relax about the hole. The hole is spherical and has no spin, and the other core electrons are frozen, so there are no multiplets, spin–orbit splittings, satellites or widths. The structures were relaxed beforehand in our DFT code's r²SCAN. The runs have the one k-point (¼, ¼, 0), 0.2 eV of Gaussian smearing and no spin. The electron goes to the Fermi level, so the cell stays neutral. The hole's periodic images are removed by this study's own model of a Gaussian charge between grounded plates, with the oxide's calculated optical permittivity. The metal's electrons screen the hole, partly on its own atom, whose gain is counted in the bands within about 1 eV of the Fermi level. Holes are made only in the metal and within about 5.5 Å of it, since in so small a cell a further one and its images can pull the oxide's conduction band down to the Fermi level. The defect has the lowest form that a search found near its site, from starts that were built by rule or proposed by learned potentials. It's named as it was built, and its bonds show what it became. Only a few of the added and near atoms have a hole. Most near ones were picked for a bond to an added atom or for the largest change of their potential in our DFT code, so they aren't typical. The Fermi level sets its charge. Its own images are removed by that model too, with the static permittivity and a charge that is fitted to the far atoms' levels. Each binding energy is calculated as a difference from the same line in a gas, and put on an absolute scale by the measured O 1s at 539.9 eV in H₂O (as given in Huang, J. Chem. Theory Comput., 20, 7990, 2024). A shift uses no measured value. Against measurements, this study's HSE06 values (r²SCAN's at metals) were off on average by 0.32 eV (28.4%) in 55 shifts of atoms at interfaces or defects (with the right sign in 50 of the 51 of 0.3 eV or more), 0.33 eV (12.1%) in 16 shifts between layers (with the right sign in 16 of the 16 of 0.3 eV or more) and 0.42 eV (42% of a typical shift of 1 eV) in 38 lines counted from another element's or from a metal's Fermi level. Our marks are 25% with nine right signs in ten for each of the first two groups, and 0.5 eV for the third. By those, the first misses. Without GeO₂'s values, whose miss led us to change Ge's PAW file, the first group was 0.29 eV (26.6%) off, and the first misses. 49 more measured values have no calculated one. A measured peak's assignment to a bonding is itself often inferred, and some were measured on another shell, as Ga's and Ge's 3d. Of the shifts in the first two groups, O's 12 were 0.50 eV (32.1%) off. As a test of the frozen core, HSE06's shifts between gas molecules were set against all-electron ΔSCF in PySCF: O 1s was, on average over 15 shifts, 0.02 eV (1%) off. Each value is one atom's, in one small model, and atoms of one bonding differ by a few tenths of an eV in a glass. The core is frozen but for the hole."], "members": [{"member": "La in place of Al (built at Al175), 3.6 Å into the amorphous Al₂O₃ from the electrode's outer plane at interface 1: O150, bonded to the added La, with bonds to two Al and one La", "note": "With the defect, La313 lies 2.0 Å from the site of Al175, on which it was put; 5 bonds beyond the defect's own atoms have formed or broken, so the changes include a rearrangement of the stack.", "r²SCAN": -0.21, "LAK": -0.22, "PBEsol": -0.17}, {"member": "Si in place of Al (built at Al175), 2.2 Å into the amorphous Al₂O₃ from the electrode's outer plane at interface 1: O150, bonded to the added Si, with bonds to two Al and one Si", "r²SCAN": 0.66, "LAK": 0.68, "PBEsol": 0.61}, {"member": "Ti in place of Al (built at Al175), 2.2 Å into the amorphous Al₂O₃ from the electrode's outer plane at interface 1: O150, bonded to the added Ti, with bonds to two Al and one Ti", "r²SCAN": 0.19, "LAK": 0.18, "PBEsol": 0.17}, {"member": "Y in place of Al (built at Al175), 3.6 Å into the amorphous Al₂O₃ from the electrode's outer plane at interface 1: O150, bonded to the added Y, with bonds to two Al and one Y", "note": "With the defect, Y313 lies 2.0 Å from the site of Al175, on which it was put; 6 bonds beyond the defect's own atoms have formed or broken, so the changes include a rearrangement of the stack.", "r²SCAN": -0.1, "LAK": -0.11, "PBEsol": -0.07}], "agreement": {"margin": 0.1, "all methods": {"on_each_member's_sign": {"agree": 3, "disagree": 0, "too_close_to_tell": 1}, "on_each_pair's_order": {"agree": 5, "disagree": 0, "too_close_to_tell": 1}}, "LAK against r²SCAN": {"on_each_member's_sign": {"agree": 3, "disagree": 0, "too_close_to_tell": 1}, "on_each_pair's_order": {"agree": 6, "disagree": 0}, "mean_difference": -0.0025, "mean_absolute_difference_as_percent_of_the_mean_size": 4.3, "mean_absolute_difference_in_changes_between_members_as_percent_of_their_mean_size": 3.1}, "PBEsol against r²SCAN": {"on_each_member's_sign": {"agree": 3, "disagree": 0, "too_close_to_tell": 1}, "on_each_pair's_order": {"agree": 5, "disagree": 0, "too_close_to_tell": 1}, "mean_difference": 0.0, "mean_absolute_difference_as_percent_of_the_mean_size": 12.1, "mean_absolute_difference_in_changes_between_members_as_percent_of_their_mean_size": 11.0}}}]}